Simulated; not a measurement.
{"formula": "Ba3(PO4)2", "space_group": "P2_1/c", "property": "elastic stiffness", "method": {"name": "r²SCAN, from the stresses under strains of about 1% with the atoms relaxed, at 0 K", "program": "dft", "known_error": "In our tests of r²SCAN on semiconductors and insulators without moments, the bulk modulus was typically 6% from the measured one (167 crystals), and the shear modulus 4%, mostly too high (57)."}, "notes": ["The constants are the independent ones, in Voigt's notation, with x along a and y in the plane of a and b.", "The first three moduli are a polycrystal's, as Hill's means of Reuss's and Voigt's bounds, and they give the sound speeds and the Debye temperature. The hydrostatic bulk modulus is a single crystal's, in the limit of zero pressure. The minimum conductivity is Cahill's estimate of what vibrations alone would carry in the same solid fully disordered, at high temperature, and isn't the crystal's.", "An elastically stable crystal can still have unstable vibrations.", "The remaining notes are on the crystal's structure and ground state.", "The gap in r²SCAN is typically 20 to 30% too narrow, by our tests."], "caution": "Some of these results are doubtful; see the notes after them.", "structure": {"cell": {"a": 5.75, "b": 10.293, "c": 10.389, "beta": 121.67}, "sites": [["Ba", "2a", 0, 0, 0], ["Ba", "4e", 0.1153, 0.1367, 0.6718], ["P", "4e", 0.3041, 0.6819, 0.2594], ["O", "4e", 0.1597, 0.6213, 0.3358], ["O", "4e", 0.217, 0.6038, 0.1137], ["O", "4e", 0.2198, 0.6739, 0.7214], ["O", "4e", 0.3837, 0.1751, 0.1332]], "relaxed_in": "r²SCAN", "starting_structure": "a guess, made by putting other elements into another crystal's structure, and relaxing or resizing it with learned potentials"}, "values": {"bulk_modulus_GPa": 28.8, "shear_modulus_GPa": 11.8, "young_modulus_GPa": 31.2, "poisson_ratio": 0.32, "elastically_stable": true, "elastic_constants_GPa": {"C11": 54.2, "C12": 33.7, "C13": 27.9, "C22": 71.1, "C23": 27.6, "C33": 23.6, "C44": 26.5, "C55": 16.2, "C66": 15.9, "C15": 2.7, "C25": 0.9, "C35": -2.7, "C46": 3.9}, "density_g_per_cm3": 3.82, "hydrostatic_bulk_modulus_GPa": 21.2, "bulk_modulus_bounds_GPa": [21.2, 36.4], "shear_modulus_bounds_GPa": [7.9, 15.7], "universal_anisotropy_index": 5.6, "bulk_over_shear_modulus": 2.44, "young_moduli_along_x_y_z_GPa": [19.0, 37.8, 6.2], "linear_compressibilities_along_x_y_z_per_TPa": [-11.9, -5.4, 64.3], "longitudinal_sound_speed_km_per_s": 3.41, "transverse_sound_speed_km_per_s": 1.76, "mean_sound_speed_km_per_s": 1.97, "debye_temperature_K": 215, "minimum_lattice_thermal_conductivity_W_per_m_K": 0.52}, "measured": ["Measured on Ba3(PO4)2 (R-3m): density 5.25 g/cm³."], "ground_state": {"method": "r²SCAN", "program": "dft", "energy_above_hull_meV_per_atom": 120, "magnetic_order": "none"}, "notes_on_the_results": {"notes": ["The crystal is so anisotropic that its polycrystal's moduli are only a rough guide.", "The remaining notes are on the crystal's structure and ground state.", "The crystal lies 120 meV per atom above another structure of this formula, a measured one (COD 1544726) in space group R-3m."]}, "run_times": {"this_property": ["r²SCAN relaxation in a fixed cell for the elastic constants, 9 runs (26 atoms, 45 k-points): from 11 s (5 steps) to 44 s (6 steps) on 16 vCPUs, summing to 3.6 min."]}}